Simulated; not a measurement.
{"subject": "A step of wet etching: the Si–C bond of Si(OH)₃–C(SiH₃)₃, attacked in water by water, with 3 further water molecules", "context": "The cluster is a free molecule that stands for one site of SiC or SiCO, with no lattice to hold it. The etchant is met in rinses and every aqueous bath. Clusters and etchants are crossed systematically, so this needn't be a workable etch, and one step's rate isn't a film's etch rate.", "cluster_smiles": "O[Si:1](O)(O)[C:2]([SiH3])([SiH3])[SiH3]", "etchant_smiles": "[OH2:3]", "numbered_atoms": "1 is the centre, 2 leaves it, and 3 or an atom like it attacks. Protons on N, O, S and halogens are free to move, so the names are of the starting forms.", "total_charge": 0, "method": {"search": "A learned potential (OrbMol-v2), with a correction for the solvent that we fitted to DFT, searched at random for the complexes, intermediates and saddles, with protons passing directly or by way of the other molecules. It kept only paths on which the named etchant breaks the named bond, though a water may bind the centre too, and which leave the cluster's other bonds whole. So an attack by another of the molecules, on another bond or on a capping group may be faster. Most of that search ran on a quicker network that we taught to copy the potential, which then refined the lowest. All structures are closed shells, so no path by way of radicals, or of the solid's own electrons and holes, was searched.", "structures_and_vibrations": "B3LYP-D4 in PySCF, in a C-PCM continuum of water with SMD's radii (but at least 2 Å for metals), then converged the lowest candidates, followed each saddle downhill to both its ends by relaxations in short steps, and gave the vibrations, by differences of its forces. Its basis is def2-SVP on H to F, and def2-TZVP on heavier atoms without the main groups' f functions, with diffuse functions on N, chalcogens and halogens. Every structure, vibration and energy here is from DFT or beyond. ", "energies": "Final energies are single points by PySCF, in the def2-TZVPD basis with density fitting, in SMD's continuum of water at 25 °C, with SMD18's radii for Br and I and at least 2 Å for each metal. Elements past Kr have def2's scalar-relativistic core potentials, and there is no other relativity, no spin–orbit coupling and no counterpoise correction. The second continuum is C-PCM, with 1.2 times the van der Waals radii (1.32 Å for H, and at least 2.4 Å for metals) and no surface tensions. The values in a vacuum are on the same structures. There most ions with two or more negative charges don't bind their last electrons, which only the basis holds in. CCSD(T) is a composite estimate of its basis limit in a vacuum, with ωB97M-V's solvation energy added: Hartree–Fock in quadruple zeta, MP2's correlation extrapolated from triple and quadruple zeta (both by PySCF), and Psi4's DLPNO-CCSD(T) less its local MP2 in triple zeta, with its normal cut-offs, but for a tight one on pairs and looser ones on triples. The bases are jun-cc-pV(n+d)Z for H, B to F and Al to Cl, cc-pwCVnZ for the d block, and aug-cc-pwCVnZ less its highest diffuse shell for the heavier p block, with core potentials from Cu on. The d block's outer cores and the heavier p block's d shells are correlated, and other cores are frozen. On 14 small reactions of ours, the local approximation was 0.014 eV (0.6% of their mean size) from canonical CCSD(T) on average, and at most 0.04 eV (3%), and bound every complex a little too weakly.", "charges_and_bond_orders": "Charges, Wiberg's bond orders (both in intrinsic atomic orbitals) and frontier levels are ωB97M-V's in SMD. Atoms are numbered by their lines in that point's own structure, and angles are in degrees.", "free_energies": "A free energy adds to each method's energy the zero-point and thermal terms of a rigid rotor and harmonic oscillator, with Grimme's free-rotor entropy for soft modes, at 1 mol/L. Each state is the lowest arrangement that was found for it, with no symmetry number or entropy of conformers, so values are for one bond. Changes of conformer and of hydrogen bonds, the moves of protons away from an intermediate's centre or within the reactants' and products' complexes, and a metal's uptake of water are all taken to be fast.", "barriers_and_rates": "The barrier is the largest rise in free energy along the path, from the separate reactants, their complex, or any intermediate that is reached before that rise's top. B3LYP-D4, with estimated thermal terms, judges which minima off the path are so reached. But where such a minimum seemed deep enough to raise the barrier, and its way in lay within about 30 kJ/mol of that top, ωB97M-V at 25 °C settles it for all methods. Every method's barrier is along the path that is lowest by ωB97M-V, which needn't be its own lowest. Rates are Eyring's, with no tunnelling or recrossing. The continuum is that of pure water at 25 °C at every temperature, which is a rough stand-in for a hot or concentrated bath, and its own entropy is counted in the energy. Bringing molecules together costs a gas's entropy here, so a barrier from the separate reactants probably grows too fast with temperature, by roughly 15 kJ/mol in 100 K, and these rates give no reliable activation energy."}, "known_errors": "These calculations missed their check against measurements, in every method. On 31 measured rates of molecules in water, ωB97M-V's barriers are 13 kJ/mol (17%) off on average, which is over a hundredfold in rate. It orders 49 of 53 clearly different pairs of molecules' rates rightly, but its differences are about as far off as the measured ones are large. Against 19 etch rates of Si, Ge and their compounds, each taken as one site's barrier, it's 27 kJ/mol (30%) off, and orders only 16 of 21 clear pairs rightly, so it doesn't predict selectivities. Its 22 activation energies are 30 kJ/mol (51%) too low on average. No molecule tested an oxidation, fluoride's attack on Si, or any bond of Si or Ge but Si–O, and nothing tested HfO₂, ZrO₂, a low-k film or any III–V compound but AlN. In our own tests, three new searches in place of the one, with an earlier and less thorough way of following them up, moved 102 barriers by 4 kJ/mol (6%) on average, 13 of them by over 10, and by at most 26. Converging and vibrating the structures again in a triple-zeta basis on every atom moved 21 smaller cases' barriers by 1.2 kJ/mol (1.4%) on average, and by at most 4. The forces leave out the grid's response. Adding it, on a finer grid, moved 34 structures' free energies by 0.3 kJ/mol on average (0.4% of a typical barrier), and by at most 3.", "separate_reactants": {"about": "The zero of every level is the cluster alone at 1 mol/L, and the etchant together with its waters at 13.8 mol/L, which is pure water's 55.3 shared among such clusters, each in the continuum.", "cluster": {"centre": "Si2", "centre's_charge": 1.84, "centre's_neighbours": [{"atoms": "Si2–C5", "group": "C(Si)(Si)(Si), which leaves", "length_ang": 1.853, "bond_order": 0.73, "charge": -1.47}, {"atoms": "Si2–O1", "group": "OH", "length_ang": 1.639, "bond_order": 0.76, "charge": -0.9, "hydrogen_bonds_accepted": 0, "angle_from_the_leaving_atom": 107}, {"atoms": "Si2–O3", "group": "OH", "length_ang": 1.646, "bond_order": 0.74, "charge": -0.9, "hydrogen_bonds_accepted": 0, "angle_from_the_leaving_atom": 112}, {"atoms": "Si2–O4", "group": "OH", "length_ang": 1.642, "bond_order": 0.75, "charge": -0.91, "hydrogen_bonds_accepted": 0, "angle_from_the_leaving_atom": 113}], "highest_filled_eV": -10.714, "lowest_empty_eV": 0.751}, "etchant_with_its_waters": {"molecules": "4 H₂O", "highest_filled_eV": -11.552}}, "mechanism": "direct: no adduct of the new group was found to lie on the path", "lowest_path_found": [{"point": "the reactants' complex", "molecules": "Si₄CH₁₂O₃ + 4 H₂O", "free_energy_at_25_C_kJ_per_mol": {"ωB97M-V": 8.9, "PBE0-D3(BJ)": 3.9, "r²SCAN-D4": 3.4, "LC-ωPBE-D3(BJ)": 9.7, "ωB97M-V in C-PCM": 5.6}, "energy_without_thermal_terms_by_ωB97M-V_kJ_per_mol": -40.5, "centre": "Si2", "centre's_charge": 1.81, "centre's_neighbours": [{"atoms": "Si2–C5", "group": "C(Si)(Si)(Si), which leaves", "length_ang": 1.856, "bond_order": 0.73, "charge": -1.46}, {"atoms": "Si2–O1", "group": "OH", "length_ang": 1.629, "bond_order": 0.79, "charge": -0.93, "hydrogen_bonds_accepted": 0, "angle_from_the_leaving_atom": 109}, {"atoms": "Si2–O3", "group": "OH", "length_ang": 1.665, "bond_order": 0.69, "charge": -0.87, "hydrogen_bonds_accepted": 1, "angle_from_the_leaving_atom": 111}, {"atoms": "Si2–O4", "group": "OH", "length_ang": 1.632, "bond_order": 0.79, "charge": -0.93, "hydrogen_bonds_accepted": 0, "angle_from_the_leaving_atom": 108}]}, {"point": "saddle 1", "what": "Between the two ends of its descents, Si2–O11 forms, Si2–C5 breaks, H15 moves from O4 to C5, H28 moves from O10 to O4, H29 moves from O11 to O12 and H31 moves from O12 to O10.", "unstable_mode_per_cm": "113i", "that_mode_mostly_changes": ["Si2–C5"], "free_energy_at_25_C_kJ_per_mol": {"ωB97M-V": 126.4, "PBE0-D3(BJ)": 117.8, "r²SCAN-D4": 108.8, "LC-ωPBE-D3(BJ)": 135.2, "ωB97M-V in C-PCM": 134.5}, "energy_without_thermal_terms_by_ωB97M-V_kJ_per_mol": 72.7, "centre": "Si2", "centre's_charge": 1.89, "centre's_neighbours": [{"atoms": "Si2–C5", "group": "C(Si)(Si)(Si), which leaves", "length_ang": 2.792, "bond_order": 0.18, "charge": -1.51}, {"atoms": "Si2–O1", "group": "OH", "length_ang": 1.64, "bond_order": 0.77, "charge": -0.88, "hydrogen_bonds_accepted": 0, "angle_from_the_leaving_atom": 83}, {"atoms": "Si2–O3", "group": "OH", "length_ang": 1.652, "bond_order": 0.72, "charge": -0.86, "hydrogen_bonds_accepted": 1, "angle_from_the_leaving_atom": 82}, {"atoms": "Si2–O4", "group": "OH", "length_ang": 1.656, "bond_order": 0.71, "charge": -0.86, "hydrogen_bonds_accepted": 1, "angle_from_the_leaving_atom": 82}, {"atoms": "Si2–O11", "group": "OH", "length_ang": 1.692, "bond_order": 0.64, "charge": -0.86, "hydrogen_bonds_accepted": 1, "angle_from_the_leaving_atom": 177}], "other_changing_bonds": [{"atoms": "O10–H31", "length_ang": 1.548, "bond_order": 0.18}, {"atoms": "O12–H29", "length_ang": 1.022, "bond_order": 0.66}, {"atoms": "O12–H31", "length_ang": 1.03, "bond_order": 0.65}]}, {"point": "the products' complex", "molecules": "SiH₄O₄ + Si₃CH₁₀ + 3 H₂O", "free_energy_at_25_C_kJ_per_mol": {"ωB97M-V": -58.3, "PBE0-D3(BJ)": -54.0, "r²SCAN-D4": -64.2, "LC-ωPBE-D3(BJ)": -49.7, "ωB97M-V in C-PCM": -54.4}, "energy_without_thermal_terms_by_ωB97M-V_kJ_per_mol": -106.1, "centre": "Si2", "centre's_charge": 1.94, "centre's_neighbours": [{"atoms": "Si2–C5", "group": "CH(Si)(Si)(Si), which leaves", "length_ang": 4.073, "bond_order": 0, "charge": -1.25}, {"atoms": "Si2–O1", "group": "OH", "length_ang": 1.627, "bond_order": 0.76, "charge": -0.93, "hydrogen_bonds_accepted": 0}, {"atoms": "Si2–O3", "group": "OH", "length_ang": 1.651, "bond_order": 0.71, "charge": -0.89, "hydrogen_bonds_accepted": 1}, {"atoms": "Si2–O4", "group": "OH", "length_ang": 1.629, "bond_order": 0.77, "charge": -0.94, "hydrogen_bonds_accepted": 0}, {"atoms": "Si2–O10", "group": "OH", "length_ang": 1.634, "bond_order": 0.75, "charge": -0.91, "hydrogen_bonds_accepted": 0}]}], "barrier": {"at_25_C_kJ_per_mol": {"ωB97M-V": 126.4, "PBE0-D3(BJ)": 117.8, "r²SCAN-D4": 108.8, "LC-ωPBE-D3(BJ)": 135.2, "ωB97M-V in C-PCM": 134.5}, "range_over_the_methods_kJ_per_mol": 26.4, "that_range_as_percent_of_ωB97M-V's_barrier": 21, "by_ωB97M-V_it_runs": "from the separate reactants to saddle 1", "its_parts_by_ωB97M-V_kJ_per_mol": {"energy_in_a_vacuum": 80.6, "the_continuum": -7.9, "zero_point_energy": 7.8, "thermal_enthalpy": -3.0, "minus_T_times_entropy": 48.9}, "the_same_rise_by_the_structures'_B3LYP-D4_kJ_per_mol": 132.0}, "rates": [{"celsius": 25, "barrier_by_ωB97M-V_kJ_per_mol": 126.4, "log10_of_the_rate_per_second_in_pure_water": {"ωB97M-V": -9.4, "PBE0-D3(BJ)": -7.8, "r²SCAN-D4": -6.3, "LC-ωPBE-D3(BJ)": -10.9, "ωB97M-V in C-PCM": -10.8}}, {"celsius": 80, "barrier_by_ωB97M-V_kJ_per_mol": 136.2, "log10_of_the_rate_per_second_in_pure_water": {"ωB97M-V": -7.3, "PBE0-D3(BJ)": -6.0, "r²SCAN-D4": -4.7, "LC-ωPBE-D3(BJ)": -8.6, "ωB97M-V in C-PCM": -8.5}}, {"celsius": 160, "barrier_by_ωB97M-V_kJ_per_mol": 150.7, "log10_of_the_rate_per_second_in_pure_water": {"ωB97M-V": -5.2, "PBE0-D3(BJ)": -4.2, "r²SCAN-D4": -3.1, "LC-ωPBE-D3(BJ)": -6.3, "ωB97M-V in C-PCM": -6.2}}], "another_path": {"mechanism": "associative: the centre takes a new group, and the bond breaks afterwards", "points": ["the reactants' complex", {"point": "saddle 2", "what": "Between the two ends of its descents, Si2–O11 forms.", "unstable_mode_per_cm": "77i", "that_mode_mostly_changes": ["Si2–O11"], "free_energy_at_25_C_kJ_per_mol": {"ωB97M-V": 70.7, "PBE0-D3(BJ)": 78.5, "r²SCAN-D4": 73.9, "LC-ωPBE-D3(BJ)": 78.2, "ωB97M-V in C-PCM": 73.9}, "energy_without_thermal_terms_by_ωB97M-V_kJ_per_mol": 9.5, "centre": "Si2", "centre's_charge": 1.79, "centre's_neighbours": [{"atoms": "Si2–C5", "group": "C(Si)(Si)(Si), which leaves", "length_ang": 1.883, "bond_order": 0.72, "charge": -1.44}, {"atoms": "Si2–O1", "group": "OH", "length_ang": 1.658, "bond_order": 0.74, "charge": -0.9, "hydrogen_bonds_accepted": 0, "angle_from_the_leaving_atom": 118}, {"atoms": "Si2–O3", "group": "OH", "length_ang": 1.7, "bond_order": 0.66, "charge": -0.92, "hydrogen_bonds_accepted": 0, "angle_from_the_leaving_atom": 103}, {"atoms": "Si2–O4", "group": "OH", "length_ang": 1.677, "bond_order": 0.7, "charge": -0.87, "hydrogen_bonds_accepted": 1, "angle_from_the_leaving_atom": 115}, {"atoms": "Si2–O11", "group": "OH₂", "length_ang": 2.259, "bond_order": 0.21, "charge": -0.72, "hydrogen_bonds_accepted": 0, "angle_from_the_leaving_atom": 85}]}, {"point": "intermediate 1", "what": "an adduct", "molecules": "Si₄CH₁₄O₄ + 3 H₂O", "free_energy_at_25_C_kJ_per_mol": {"ωB97M-V": 69.6, "PBE0-D3(BJ)": 75.5, "r²SCAN-D4": 70.5, "LC-ωPBE-D3(BJ)": 75.6, "ωB97M-V in C-PCM": 71.2}, "energy_without_thermal_terms_by_ωB97M-V_kJ_per_mol": 7.0, "centre": "Si2", "centre's_charge": 1.77, "centre's_neighbours": [{"atoms": "Si2–C5", "group": "C(Si)(Si)(Si), which leaves", "length_ang": 1.895, "bond_order": 0.7, "charge": -1.44}, {"atoms": "Si2–O1", "group": "OH", "length_ang": 1.723, "bond_order": 0.63, "charge": -0.92, "hydrogen_bonds_accepted": 0, "angle_from_the_leaving_atom": 95}, {"atoms": "Si2–O3", "group": "OH", "length_ang": 1.675, "bond_order": 0.73, "charge": -0.91, "hydrogen_bonds_accepted": 0, "angle_from_the_leaving_atom": 120}, {"atoms": "Si2–O4", "group": "OH", "length_ang": 1.693, "bond_order": 0.68, "charge": -0.86, "hydrogen_bonds_accepted": 1, "angle_from_the_leaving_atom": 118}, {"atoms": "Si2–O11", "group": "OH₂", "length_ang": 2.016, "bond_order": 0.32, "charge": -0.7, "hydrogen_bonds_accepted": 0, "angle_from_the_leaving_atom": 89}]}, {"point": "saddle 3", "what": "Between the two ends of its descents, Si2–C5 breaks, H14 moves from O3 to C5, H27 moves from O10 to O3, H29 moves from O11 to O12 and H32 moves from O12 to O10.", "unstable_mode_per_cm": "161i", "that_mode_mostly_changes": ["O11–H29", "Si2–C5", "O12–H29"], "free_energy_at_25_C_kJ_per_mol": {"ωB97M-V": 128.4, "PBE0-D3(BJ)": 120.2, "r²SCAN-D4": 110.1, "LC-ωPBE-D3(BJ)": 135.1, "ωB97M-V in C-PCM": 137.4}, "energy_without_thermal_terms_by_ωB97M-V_kJ_per_mol": 87.0, "centre": "Si2", "centre's_charge": 1.88, "centre's_neighbours": [{"atoms": "Si2–C5", "group": "C(Si)(Si)(Si), which leaves", "length_ang": 2.74, "bond_order": 0.2, "charge": -1.51}, {"atoms": "Si2–O1", "group": "OH", "length_ang": 1.646, "bond_order": 0.75, "charge": -0.89, "hydrogen_bonds_accepted": 0, "angle_from_the_leaving_atom": 84}, {"atoms": "Si2–O3", "group": "OH", "length_ang": 1.656, "bond_order": 0.71, "charge": -0.86, "hydrogen_bonds_accepted": 1, "angle_from_the_leaving_atom": 83}, {"atoms": "Si2–O4", "group": "OH", "length_ang": 1.648, "bond_order": 0.75, "charge": -0.89, "hydrogen_bonds_accepted": 0, "angle_from_the_leaving_atom": 84}, {"atoms": "Si2–O11", "group": "OH", "length_ang": 1.699, "bond_order": 0.61, "charge": -0.83, "hydrogen_bonds_accepted": 1, "angle_from_the_leaving_atom": 178}], "other_changing_bonds": [{"atoms": "O10–H32", "length_ang": 1.536, "bond_order": 0.19}, {"atoms": "O11–H29", "length_ang": 1.318, "bond_order": 0.32}, {"atoms": "O12–H29", "length_ang": 1.116, "bond_order": 0.51}, {"atoms": "O12–H32", "length_ang": 1.03, "bond_order": 0.64}]}, "the products' complex"], "barrier_at_25_C_kJ_per_mol": {"ωB97M-V": 128.4, "PBE0-D3(BJ)": 120.2, "r²SCAN-D4": 110.1, "LC-ωPBE-D3(BJ)": 135.1, "ωB97M-V in C-PCM": 137.4}}, "net_reaction": {"about": "That bond's reaction with the neutral reagent, between separate molecules in the continuum with no explicit water, each at 1 mol/L but for water, which is pure. Against eight measured equilibria, ωB97M-V's net reactions are 28 kJ/mol (109%) too favourable for the four in which HF replaces a borate's OH, and 6 (47%) off on average for the rest.", "smiles": "O + O[Si](O)(O)C([SiH3])([SiH3])[SiH3] >> O[Si](O)(O)O + [SiH3]C([SiH3])[SiH3]", "free_energy_at_25_C_kJ_per_mol": {"ωB97M-V": -86.7, "PBE0-D3(BJ)": -81.5, "r²SCAN-D4": -92.1, "LC-ωPBE-D3(BJ)": -76.3, "CCSD(T)": -89.4, "ωB97M-V in C-PCM": -89.4}, "energy_without_thermal_terms_by_ωB97M-V_kJ_per_mol": -63.5}, "other_saddles_or_held_points": {"about": "These are the structures' own B3LYP-D4 energies, with no thermal terms, above the reactants' complex. None is on the paths above.", "list": [{"between": ["the reactants' complex", "an adduct"], "is_a_saddle": true, "energy_kJ_per_mol": 105.4, "changing_bonds_ang": ["O–H 1.19", "O–H 1.05", "O–H 1.45", "O–H 1.23"]}, {"between": ["the products' complex", "an adduct"], "is_a_saddle": true, "energy_kJ_per_mol": 132.8, "changing_bonds_ang": ["Si–C 2.68"]}]}, "starts_in_the_search": 9472, "series": ["Si(OH)₃ bound to a bridging C, in which what changes is the group that leaves", "Si(OH)₃–C(SiH₃)₃ with each etchant"], "structures_ang": {"the separate cluster": ["O 1.341 -2.068 0.549", "Si 0.714 -1.128 -0.639", "O -0.301 -1.959 -1.632", "O 1.968 -0.658 -1.590", "C -0.135 0.292 0.194", "Si -1.154 -0.308 1.666", "Si 1.130 1.556 0.805", "Si -1.292 1.155 -1.026", "H 1.812 -2.882 0.313", "H -1.130 -2.315 -1.277", "H 1.786 -0.210 -2.430", "H -1.830 -1.589 1.341", "H -2.193 0.704 1.991", "H -0.293 -0.500 2.860", "H 1.585 2.416 -0.316", "H 2.306 0.883 1.409", "H 0.499 2.422 1.835", "H -2.561 0.399 -1.166", "H -1.604 2.519 -0.529", "H -0.648 1.272 -2.358"], "the reactants' complex": ["O -0.504 0.277 1.418", "Si -0.014 -0.372 0.006", "O -0.894 0.416 -1.167", "O 1.583 -0.190 -0.275", "C -0.405 -2.187 0.009", "Si 0.073 -2.955 1.664", "Si -2.249 -2.466 -0.272", "Si 0.546 -3.063 -1.365", "O 0.689 3.894 0.100", "O 2.535 2.200 -0.988", "O 0.749 2.420 2.397", "O -1.667 3.047 -0.903", "H -0.026 1.068 1.794", "H -0.713 0.210 -2.097", "H 1.940 0.700 -0.551", "H 1.362 -2.408 2.155", "H 0.222 -4.425 1.502", "H -0.978 -2.706 2.683", "H -2.616 -3.835 0.173", "H -2.583 -2.340 -1.714", "H -3.061 -1.491 0.497", "H 0.547 -2.247 -2.605", "H -0.106 -4.364 -1.665", "H 1.948 -3.328 -0.957", "H -0.208 3.675 -0.271", "H 0.774 4.858 0.061", "H 1.893 2.878 -0.660", "H 2.549 2.306 -1.951", "H 0.790 3.034 1.624", "H 1.673 2.220 2.612", "H -2.390 3.087 -0.258", "H -1.459 2.088 -0.996"], "saddle 1": ["O 1.324 -1.958 -1.017", "Si 1.047 -0.450 -0.436", "O 0.252 0.662 -1.364", "O 0.979 -0.253 1.207", "C -1.541 -1.425 -0.052", "Si -2.150 -1.808 -1.732", "Si -2.450 -0.063 0.760", "Si -1.342 -2.905 1.000", "O 0.916 3.355 -1.441", "O 1.918 2.107 2.334", "O 2.582 0.210 -0.705", "O 2.888 2.666 0.031", "H 0.631 -2.625 -0.907", "H -0.706 0.550 -1.457", "H 0.185 -0.576 1.659", "H -1.321 -2.852 -2.405", "H -3.561 -2.304 -1.838", "H -2.108 -0.597 -2.611", "H -2.453 1.173 -0.081", "H -3.893 -0.313 1.082", "H -1.824 0.311 2.065", "H -0.730 -2.560 2.321", "H -0.428 -3.902 0.359", "H -2.580 -3.680 1.333", "H 0.227 3.878 -1.001", "H 0.565 2.433 -1.475", "H 1.171 2.658 2.615", "H 1.520 1.252 2.042", "H 2.890 1.697 -0.294", "H 3.336 -0.346 -0.459", "H 2.529 2.580 0.992", "H 2.129 3.087 -0.523"], "the products' complex": ["O 1.859 -0.140 -0.270", "Si 1.717 -1.618 0.395", "O 2.310 -2.684 -0.718", "O 0.191 -1.986 0.827", "C -0.888 1.437 1.076", "Si 0.578 2.010 2.096", "Si -1.429 2.682 -0.216", "Si -2.298 0.802 2.134", "O -1.659 -1.461 -1.064", "O 2.674 -1.725 1.715", "O 1.606 -2.064 -3.388", "O 0.204 0.047 -2.410", "H 1.274 0.075 -1.040", "H 2.244 -3.633 -0.532", "H -0.529 0.564 0.504", "H 1.587 2.709 1.261", "H 0.122 2.959 3.148", "H 1.227 0.858 2.772", "H -0.335 2.935 -1.188", "H -1.792 3.975 0.423", "H -2.616 2.186 -0.961", "H -1.793 -0.071 3.226", "H -3.041 1.931 2.752", "H -3.250 0.015 1.306", "H -2.423 -0.963 -0.735", "H -1.144 -0.821 -1.609", "H -0.540 -1.817 0.172", "H 2.432 -1.211 2.501", "H 1.885 -2.380 -2.501", "H 1.057 -2.778 -3.747", "H 0.664 -0.654 -2.939", "H 0.106 0.819 -2.987"], "saddle 2": ["O 0.128 -1.792 -1.573", "Si -0.119 -1.258 -0.023", "O -0.241 -2.804 0.674", "O -1.625 -0.650 0.396", "C 1.344 -0.490 0.880", "Si 2.479 0.541 -0.229", "Si 2.395 -1.854 1.664", "Si 0.718 0.616 2.272", "O -3.368 0.926 -1.092", "O -1.859 0.408 -3.351", "O -0.119 0.660 -1.216", "O -1.494 2.952 -0.416", "H 0.136 -2.758 -1.646", "H -0.479 -2.866 1.609", "H -2.153 -1.265 0.928", "H 2.101 1.974 -0.264", "H 2.603 0.000 -1.600", "H 3.847 0.496 0.362", "H 3.584 -1.248 2.320", "H 1.662 -2.597 2.718", "H 2.885 -2.808 0.638", "H 1.875 1.172 3.024", "H -0.079 1.754 1.759", "H -0.115 -0.159 3.226", "H -2.818 0.302 -0.567", "H -2.931 1.782 -0.908", "H -1.994 -0.506 -3.645", "H -2.542 0.555 -2.651", "H -0.604 0.504 -2.062", "H -0.546 1.460 -0.836", "H -1.268 3.755 -0.910", "H -1.403 3.196 0.519"], "intermediate 1": ["O 0.880 0.767 -2.377", "Si 0.391 0.641 -0.729", "O 0.979 2.121 -0.212", "O -1.263 0.489 -1.061", "C 1.391 -0.933 -0.393", "Si 2.911 -0.966 -1.523", "Si 1.970 -1.111 1.395", "Si 0.341 -2.432 -0.829", "O -2.391 -0.854 1.909", "O -1.567 2.793 1.974", "O -0.245 0.590 1.183", "O -3.343 1.321 0.473", "H 0.596 1.559 -2.858", "H 1.490 2.587 -0.888", "H -1.446 0.427 -2.010", "H 3.865 -1.989 -1.010", "H 3.636 0.328 -1.518", "H 2.594 -1.365 -2.915", "H 3.060 -2.124 1.448", "H 0.907 -1.613 2.299", "H 2.534 0.151 1.932", "H 1.150 -3.675 -0.692", "H -0.831 -2.558 0.072", "H -0.148 -2.361 -2.228", "H -2.477 -1.682 1.411", "H -2.987 -0.218 1.455", "H -1.304 3.620 1.542", "H -2.339 2.465 1.457", "H -0.589 1.471 1.498", "H -0.973 -0.052 1.414", "H -4.140 1.541 -0.031", "H -2.653 1.063 -0.189"], "saddle 3": ["O 0.875 -1.765 0.069", "Si 0.608 -0.150 0.235", "O 0.489 0.805 -1.113", "O -0.072 0.398 1.632", "C -1.968 -0.813 -0.421", "Si -1.871 -1.597 -2.073", "Si -2.898 0.764 -0.432", "Si -2.522 -1.966 0.886", "O 3.530 -1.209 2.361", "O 1.731 3.221 -1.510", "O 2.217 0.274 0.577", "O 3.148 2.520 0.490", "H 0.105 -2.337 -0.050", "H -0.373 0.825 -1.554", "H -1.024 0.270 1.748", "H -1.023 -2.827 -2.053", "H -3.172 -2.035 -2.675", "H -1.270 -0.677 -3.086", "H -2.299 1.734 -1.402", "H -4.345 0.688 -0.810", "H -2.876 1.430 0.905", "H -2.476 -1.324 2.236", "H -1.635 -3.169 0.959", "H -3.910 -2.515 0.763", "H 3.125 -1.149 3.242", "H 3.483 -2.152 2.135", "H 1.244 2.361 -1.496", "H 2.213 3.237 -2.352", "H 2.722 1.492 0.573", "H 2.697 -0.290 1.244", "H 2.899 3.028 1.282", "H 2.648 2.929 -0.313"]}, "run_times": ["search by a learned potential (OrbMol-v2) plus a model of solvation (32 atoms): 1,073 s on 32 vCPUs (AMD EPYC).", "convergence of saddles, with the descents to their ends, by B3LYP-D4 in C-PCM water, in PySCF, 5 runs (32 atoms): 811 to 2,012 s each on 16 vCPUs (AMD EPYC, Intel Xeon).", "relaxation of the lowest candidates by B3LYP-D4 in C-PCM water, in PySCF, 3 runs (32 atoms): 528 to 636 s each on 16 vCPUs (AMD EPYC, Intel Xeon).", "vibrations by B3LYP-D4 in C-PCM water, in PySCF, 6 runs (32 atoms): 839 to 1,324 s each on 32 vCPUs (AMD EPYC, Intel Xeon).", "def2-TZVPD single points in PySCF, in four functionals in SMD water, and in ωB97M-V also in C-PCM and a vacuum, 7 runs (32 atoms): 670 to 979 s each on 8 vCPUs (AMD EPYC, Intel Xeon).", "search by a learned potential (OrbMol-v2) plus a model of solvation, 3 runs (12 to 20 atoms): 22 to 287 s each on 16 vCPUs (AMD EPYC).", "relaxation of the lowest candidates by B3LYP-D4 in C-PCM water, in PySCF (20 atoms): 179 s on 8 vCPUs (AMD EPYC).", "vibrations by B3LYP-D4 in C-PCM water, in PySCF (20 atoms): 254 s on 16 vCPUs (AMD EPYC).", "relaxation of the lowest candidates by B3LYP-D4 in C-PCM water, in PySCF, 4 runs (3 to 14 atoms): 17 to 133 s each on 4 vCPUs (AMD EPYC).", "vibrations by B3LYP-D4 in C-PCM water, in PySCF, 4 runs (3 to 14 atoms): 7 to 395 s each on 4 vCPUs (AMD EPYC, Intel Xeon).", "search by a learned potential (OrbMol-v2) plus a model of solvation, 2 runs (3 to 9 atoms): 10 to 208 s each on 4 vCPUs (AMD EPYC).", "def2-TZVPD single points in PySCF, in four functionals in SMD water, and in ωB97M-V also in C-PCM and a vacuum, 5 runs (3 to 20 atoms): 18 to 415 s each on 4 vCPUs (AMD EPYC, Intel Xeon)."]}